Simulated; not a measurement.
{"series": "The ions of NbBrₙ, in the gas", "what_changes": "the number of Br ligands, n", "about": "These values are gathered from the members' own records, and the series may have further members that aren't given here. A pair of members is compared in the methods that have both. The methods disagree on it if two put it in opposite orders, each by more than any stated margin, and it's otherwise too close to tell if one is within that margin. Signs are counted likewise. A percentage is null where the mean size is within the margin. Agreement between methods doesn't show that they're right.", "quantities": [{"quantity": "the vertical ionisation energy, in eV", "methods_and_checks": ["Single points in PySCF, in a triple-zeta basis with diffuse functions (quadruple zeta for CCSD(T)), on ωB97X-D3(BJ) structures, with a shared spin–orbit shift and, unless the value is vertical, zero-point energy. A member may never have been made. The check that follows covers only the members that are marked as within it. On 24 measured vertical ionisation energies of transition metals' compounds (d⁰ and d¹⁰ halides and oxides, metallocenes and two carbonyls), ωB97M-V is off by a mean of 0.22 eV (2.3%), which passes the limit of 5% that was set beforehand, as do its trends."], "members": [{"member": "NbBr", "ωB97M-V": 7.22, "PBE0-D3(BJ)": 7.29, "r²SCAN-D4": 7.29, "B2GP-PLYP-D3(BJ)": 7.14, "CCSD(T)": 7.18}, {"member": "NbBr2", "ωB97M-V": 8.17, "PBE0-D3(BJ)": 8.22, "r²SCAN-D4": 8.31, "B2GP-PLYP-D3(BJ)": 8.18, "CCSD(T)": 8.31}, {"member": "NbBr3", "ωB97M-V": 8.11, "PBE0-D3(BJ)": 7.94, "r²SCAN-D4": 7.74, "B2GP-PLYP-D3(BJ)": 7.73, "CCSD(T)": 7.85}, {"member": "NbBr4", "note": "ωB97M-V is 0.36 eV from CCSD(T) for this value, so the main value is unsure.", "ωB97M-V": 7.86, "PBE0-D3(BJ)": 7.62, "r²SCAN-D4": 7.37, "B2GP-PLYP-D3(BJ)": 7.31, "CCSD(T)": 7.51}, {"member": "NbBr5", "ωB97M-V": 10.1, "PBE0-D3(BJ)": 9.71, "r²SCAN-D4": 9.48, "B2GP-PLYP-D3(BJ)": 9.94, "CCSD(T)": 9.97}], "agreement": {"margin": 0.05, "all methods": {"on_each_member's_sign": {"agree": 5, "disagree": 0}, "on_each_pair's_order": {"agree": 10, "disagree": 0}}, "PBE0-D3(BJ) against ωB97M-V": {"on_each_member's_sign": {"agree": 5, "disagree": 0}, "on_each_pair's_order": {"agree": 10, "disagree": 0}, "mean_difference": -0.136, "mean_absolute_difference_as_percent_of_the_mean_size": 2.2, "mean_absolute_difference_in_changes_between_members_as_percent_of_their_mean_size": 19.9}, "r²SCAN-D4 against ωB97M-V": {"on_each_member's_sign": {"agree": 5, "disagree": 0}, "on_each_pair's_order": {"agree": 10, "disagree": 0}, "mean_difference": -0.254, "mean_absolute_difference_as_percent_of_the_mean_size": 4.1, "mean_absolute_difference_in_changes_between_members_as_percent_of_their_mean_size": 34.3}, "B2GP-PLYP-D3(BJ) against ωB97M-V": {"on_each_member's_sign": {"agree": 5, "disagree": 0}, "on_each_pair's_order": {"agree": 10, "disagree": 0}, "mean_difference": -0.232, "mean_absolute_difference_as_percent_of_the_mean_size": 2.8, "mean_absolute_difference_in_changes_between_members_as_percent_of_their_mean_size": 23.4}, "CCSD(T) against ωB97M-V": {"on_each_member's_sign": {"agree": 5, "disagree": 0}, "on_each_pair's_order": {"agree": 10, "disagree": 0}, "mean_difference": -0.128, "mean_absolute_difference_as_percent_of_the_mean_size": 2.2, "mean_absolute_difference_in_changes_between_members_as_percent_of_their_mean_size": 19.8}}}, {"quantity": "the adiabatic ionisation energy, in eV", "methods_and_checks": ["Single points in PySCF, in a triple-zeta basis with diffuse functions (quadruple zeta for CCSD(T)), on ωB97X-D3(BJ) structures, with a shared spin–orbit shift and, unless the value is vertical, zero-point energy. A member may never have been made. Each ion has the lowest form that any start reached. Other isomers weren't searched for, and may lie lower. The check that follows covers only the members that are marked as within it. On 23 measured adiabatic ionisation energies of transition metals' compounds (small oxides, carbonyls, Cp compounds and three monofluorides), ωB97M-V is off by a mean of 0.22 eV (2.9%), which passes the limit of 5% that was set beforehand, as do its trends."], "members": [{"member": "NbBr", "ωB97M-V": 7.12, "PBE0-D3(BJ)": 7.18, "r²SCAN-D4": 7.22, "B2GP-PLYP-D3(BJ)": 7.03, "CCSD(T)": 7.07}, {"member": "NbBr2", "ωB97M-V": 7.92, "PBE0-D3(BJ)": 7.88, "r²SCAN-D4": 7.82, "B2GP-PLYP-D3(BJ)": 7.83, "CCSD(T)": 7.97}, {"member": "NbBr3", "ωB97M-V": 7.91, "PBE0-D3(BJ)": 7.75, "r²SCAN-D4": 7.61, "B2GP-PLYP-D3(BJ)": 7.59, "CCSD(T)": 7.72}, {"member": "NbBr4", "ωB97M-V": 7.68, "PBE0-D3(BJ)": 7.47, "r²SCAN-D4": 7.29, "B2GP-PLYP-D3(BJ)": 7.23, "CCSD(T)": 7.43}, {"member": "NbBr5", "note": "NbBr5⁺ has 1 new Br–Br contact at a bonding distance (2.74 Å). So this value isn't comparable with an intact ion's.", "ωB97M-V": 9.21, "PBE0-D3(BJ)": 9.07, "r²SCAN-D4": 9.07, "B2GP-PLYP-D3(BJ)": 9.13, "CCSD(T)": 9.22}], "agreement": {"margin": 0.05, "all methods": {"on_each_member's_sign": {"agree": 5, "disagree": 0}, "on_each_pair's_order": {"agree": 9, "disagree": 0, "too_close_to_tell": 1}}, "PBE0-D3(BJ) against ωB97M-V": {"on_each_member's_sign": {"agree": 5, "disagree": 0}, "on_each_pair's_order": {"agree": 9, "disagree": 0, "too_close_to_tell": 1}, "mean_difference": -0.098, "mean_absolute_difference_as_percent_of_the_mean_size": 1.5, "mean_absolute_difference_in_changes_between_members_as_percent_of_their_mean_size": 14.9}, "r²SCAN-D4 against ωB97M-V": {"on_each_member's_sign": {"agree": 5, "disagree": 0}, "on_each_pair's_order": {"agree": 9, "disagree": 0, "too_close_to_tell": 1}, "mean_difference": -0.166, "mean_absolute_difference_as_percent_of_the_mean_size": 2.6, "mean_absolute_difference_in_changes_between_members_as_percent_of_their_mean_size": 26.7}, "B2GP-PLYP-D3(BJ) against ωB97M-V": {"on_each_member's_sign": {"agree": 5, "disagree": 0}, "on_each_pair's_order": {"agree": 9, "disagree": 0, "too_close_to_tell": 1}, "mean_difference": -0.206, "mean_absolute_difference_as_percent_of_the_mean_size": 2.6, "mean_absolute_difference_in_changes_between_members_as_percent_of_their_mean_size": 21.9}, "CCSD(T) against ωB97M-V": {"on_each_member's_sign": {"agree": 5, "disagree": 0}, "on_each_pair's_order": {"agree": 9, "disagree": 0, "too_close_to_tell": 1}, "mean_difference": -0.086, "mean_absolute_difference_as_percent_of_the_mean_size": 1.4, "mean_absolute_difference_in_changes_between_members_as_percent_of_their_mean_size": 18.1}}}, {"quantity": "the adiabatic electron affinity, in eV", "methods_and_checks": ["Single points in PySCF, in a triple-zeta basis with diffuse functions (quadruple zeta for CCSD(T)), on ωB97X-D3(BJ) structures, with a shared spin–orbit shift and, unless the value is vertical, zero-point energy. A member may never have been made. Each ion has the lowest form that any start reached. Other isomers weren't searched for, and may lie lower. The check that follows covers only the members that are marked as within it. On 36 measured adiabatic electron affinities of transition metals' compounds (mostly oxides and carbonyls, with only two halides), ωB97M-V is off by a mean of 0.20 eV (9.8%), which passes the limit of 12% that was set beforehand, as do its trends."], "members": [{"member": "NbBr", "note": "The quartet of NbBr⁻ lies too close to its sextet to be sure of its spin.", "ωB97M-V": 1.12, "PBE0-D3(BJ)": 1.2, "r²SCAN-D4": 1.25, "B2GP-PLYP-D3(BJ)": 1.06, "CCSD(T)": 1.18}, {"member": "NbBr2", "note": "The triplet of NbBr2⁻ lies too close to its quintet to be sure of its spin.", "ωB97M-V": 1.65, "PBE0-D3(BJ)": 1.69, "r²SCAN-D4": 1.66, "B2GP-PLYP-D3(BJ)": 1.57, "CCSD(T)": 1.61}, {"member": "NbBr3", "ωB97M-V": 2.39, "PBE0-D3(BJ)": 2.29, "r²SCAN-D4": 2.19, "B2GP-PLYP-D3(BJ)": 2.2, "CCSD(T)": 2.32}, {"member": "NbBr4", "ωB97M-V": 2.92, "PBE0-D3(BJ)": 2.73, "r²SCAN-D4": 2.61, "B2GP-PLYP-D3(BJ)": 2.61, "CCSD(T)": 2.77}, {"member": "NbBr5", "ωB97M-V": 3.62, "PBE0-D3(BJ)": 3.3, "r²SCAN-D4": 3.11, "B2GP-PLYP-D3(BJ)": 3.13, "CCSD(T)": 3.38}], "agreement": {"margin": 0.05, "all methods": {"on_each_member's_sign": {"agree": 5, "disagree": 0}, "on_each_pair's_order": {"agree": 10, "disagree": 0}}, "PBE0-D3(BJ) against ωB97M-V": {"on_each_member's_sign": {"agree": 5, "disagree": 0}, "on_each_pair's_order": {"agree": 10, "disagree": 0}, "mean_difference": -0.098, "mean_absolute_difference_as_percent_of_the_mean_size": 6.2, "mean_absolute_difference_in_changes_between_members_as_percent_of_their_mean_size": 16.4}, "r²SCAN-D4 against ωB97M-V": {"on_each_member's_sign": {"agree": 5, "disagree": 0}, "on_each_pair's_order": {"agree": 10, "disagree": 0}, "mean_difference": -0.176, "mean_absolute_difference_as_percent_of_the_mean_size": 9.9, "mean_absolute_difference_in_changes_between_members_as_percent_of_their_mean_size": 25.5}, "B2GP-PLYP-D3(BJ) against ωB97M-V": {"on_each_member's_sign": {"agree": 5, "disagree": 0}, "on_each_pair's_order": {"agree": 10, "disagree": 0}, "mean_difference": -0.226, "mean_absolute_difference_as_percent_of_the_mean_size": 9.7, "mean_absolute_difference_in_changes_between_members_as_percent_of_their_mean_size": 17.4}, "CCSD(T) against ωB97M-V": {"on_each_member's_sign": {"agree": 5, "disagree": 0}, "on_each_pair's_order": {"agree": 10, "disagree": 0}, "mean_difference": -0.088, "mean_absolute_difference_as_percent_of_the_mean_size": 4.8, "mean_absolute_difference_in_changes_between_members_as_percent_of_their_mean_size": 11.3}}}, {"quantity": "the peak of the total cross section for ionisation by electrons, in Å²", "methods_and_checks": ["The binary-encounter-Bethe (BEB) model, on PySCF's Hartree–Fock orbitals with its threshold moved to DFT's ionisation energy, or on G₀W₀'s levels from ωB97X-D3(BJ). Both have core potentials beyond Ne. On 1 measured peak cross section of a transition metal's compound, BEB on Hartree–Fock's levels is off by 0.30 Å² (2.0%), but that is too few to judge."], "members": [{"member": "NbBr", "BEB on Hartree–Fock's levels": 10.6, "BEB on G₀W₀'s levels": 11.9}, {"member": "NbBr2", "BEB on Hartree–Fock's levels": 12.7, "BEB on G₀W₀'s levels": 14.3}, {"member": "NbBr3", "BEB on Hartree–Fock's levels": 15.7, "BEB on G₀W₀'s levels": 17.9}, {"member": "NbBr4", "BEB on Hartree–Fock's levels": 18.9, "BEB on G₀W₀'s levels": 21.7}, {"member": "NbBr5", "BEB on Hartree–Fock's levels": 22.8, "BEB on G₀W₀'s levels": 26.3}], "agreement": {"BEB on G₀W₀'s levels against BEB on Hartree–Fock's levels": {"on_each_member's_sign": {"agree": 5, "disagree": 0}, "on_each_pair's_order": {"agree": 10, "disagree": 0}, "mean_difference": 2.28, "mean_absolute_difference_as_percent_of_the_mean_size": 14.1, "mean_absolute_difference_in_changes_between_members_as_percent_of_their_mean_size": 18.3}}}, {"quantity": "the mean static electronic polarisability, in Å³", "methods_and_checks": ["ωB97M-V without its VV10 term, in PySCF, with all electrons in x2c-TZVPPall and diffuse functions. The polarisability is the electronic part alone, from the dipole in small static fields. The check that follows covers only the members that are marked as within it. On 16 measured polarisabilities (of hydrides, halides, three metallocenes and OsO4), ωB97M-V is off by a mean of 0.31 Å³ (3.6%), which passes the limit of 6% that was set beforehand, as do its trends."], "members": [{"member": "NbBr", "ωB97M-V": 14.5}, {"member": "NbBr2", "ωB97M-V": 13.4}, {"member": "NbBr3", "ωB97M-V": 17.3}, {"member": "NbBr4", "ωB97M-V": 19.8}, {"member": "NbBr5", "ωB97M-V": 24.0}]}]}